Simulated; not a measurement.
{"formula": "HoFeO3", "space_group": "Pnma", "property": "the electronic and static permittivities, Born charges and optical vibrations at Γ", "method": {"name": "the dielectric response, starting from the crystal as relaxed in HSE06+D3", "program": "our DFT code", "run_in": "HSE06+D3", "as_run": ["Our DFT code calculated the response to a field and the vibrations at Γ by perturbation theory in HSE06+D3, for the relaxed crystal, in its magnetic order. The force constants come from a coarser k-mesh than usual, on which soft polar vibrations come out too soft."], "by_quantity": ["birefringence: HSE06+D3, of the electrons alone, at long wavelengths; in size", "refractive index: HSE06+D3, of the electrons alone, at long wavelengths"], "in_general": "Perturbation theory gives the electronic permittivity and, except in most magnets, the Born charges. Where it can't take the ground state's functional, another stands in. Harmonic vibrations give the ions' part. Against measurements, r²SCAN's electronic permittivity was typically 5% off (HSE06's 2%), at worst 31% high or 66% low, and the top frequency 3%. Across 120 crystals, r²SCAN's static permittivity was typically 4% off below 20, and 21% above. Our DFT code gives the electrons' response and force constants. A repeat uses VASP. Our own scripts take slopes where runs give only forces or Berry phases, impose symmetry and sum rules, find the modes, and apply Gonze and Lee's formulas.", "caveats": ["Our PAW files hold the 4f electrons of Ho in the core, as those of a trivalent ion, so its 4f moments and levels are left out unless a method treats that shell by name."]}, "notes": ["Our DFT code calculated the response to a field and the vibrations at Γ by perturbation theory in HSE06+D3, for the relaxed crystal, in its magnetic order. The force constants come from a coarser k-mesh than usual, on which soft polar vibrations come out too soft."], "structure": {"cell": {"a": 5.542, "b": 7.528, "c": 5.21}, "sites": [["Ho", "4c", 0.0707, 0.25, 0.48], ["Fe", "4a", 0, 0, 0], ["O", "4c", 0.4589, 0.25, 0.6146], ["O", "8d", 0.1947, 0.5586, 0.6915]], "relaxed_in": "HSE06+D3", "starting_structure": "a measured one from the Crystallography Open Database"}, "values": {"electronic_permittivity": 4.97, "static_permittivity": 23.6, "refractive_index": 2.23, "birefringence": 0.054, "lowest_optical_vibration_at_Γ_in_cm⁻¹": 81, "highest_vibration_at_Γ_without_the_longitudinal_shift_in_cm⁻¹": 690, "highest_vibration_at_Γ_with_the_longitudinal_shift_in_cm⁻¹": 690}, "notes_on_the_results": {"notes": ["Electronic permittivity ε∞, with the ions held: 5.09 along a, 4.86 along b and 4.97 along c, with a mean of 4.97. Well below the gap and above the vibrations, the mean gives a refractive index of 2.230, and the birefringence is 0.054.", "Born charges in e, as means over directions: Ho +3.82, Fe +3.99, O1 −2.61 (principal values −3.19, −2.74 and −1.92), O2 −2.60 (principal values −3.33, −2.34 and −2.13).", "Static permittivity, with the ions free and the cell held: 21.8 along a, 25.0 along b and 23.9 along c, with a mean of 23.6. Of the 18.6 that the ions add to the mean, 3.09 comes from the vibration at 159 cm⁻¹ (kinetic energy 52% O, 29% Ho and 19% Fe), 2.70 from that at 260 cm⁻¹ (66% Fe and 32% O) and 2.65 from that at 329 cm⁻¹ (54% Fe and 45% O). The polar vibrations' mean frequency, weighted by what each adds and taken over inverse squares, is 233 cm⁻¹.", "Optical vibrations at Γ, without the longitudinal shift, run from 81 to 690 cm⁻¹, and number 57. The lowest one's kinetic energy is 80% Ho and 12% O, and the highest one's 100% O. With the field that a long polar wave brings, the polar vibrations reach 681 cm⁻¹ at most, so the highest frequency is still the 690 of one that isn't polar."]}, "run_times": {"this_calculation": ["Our DFT code, HSE06+D3 DFPT Γ-point phonons with their ground state (20 atoms, 24 k-points, spin-polarised): 55 min on 32 vCPUs (Intel Xeon).", "Our DFT code, HSE06 single point (20 atoms, 24 k-points, spin-polarised): 2.6 min on 16 vCPUs (Intel Xeon).", "Our DFT code, HSE06 DFPT permittivity and Born charges with their ground state (20 atoms, 24 k-points, spin-polarised): 7.7 min on 32 vCPUs (Intel Xeon).", "Together these used 34 vCPU-hours."]}}